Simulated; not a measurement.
{"formula": "ScPO4", "space_group": "I4_1/amd", "property": "relaxed structure and ground state", "method": {"name": "vdW-DF3-opt2", "program": "VASP 6.6.1", "in_general": "The crystal is relaxed with density functional theory in VASP, a plane-wave PAW code, using vdW-DF3-opt2, a nonlocal van der Waals functional, with spin. DFT starts from a learned potential's guess (PET-MAD or PET-OMat) where that lies near the starting structure, and from the starting structure too where the guess goes far. A few collinear magnetic orders are tried wherever a moment survives, and the relaxation keeps the starting symmetry unless such an order lowers it. All this is at 0 K, for perfectly ordered crystals, without zero-point energy, spin–orbit coupling or a Hubbard U. VASP gives the energies, forces and stresses, and our own optimiser moves the atoms and the cell, with the stress corrected for the finite cutoff."}, "structure": {"origin_choice": 2, "cell": {"a": 6.589, "c": 5.811}, "sites": [["Sc", "4a", 0, 0.75, 0.125], ["P", "4b", 0, 0.25, 0.375], ["O", "16h", 0, 0.069, 0.2053]], "relaxed_in": "vdW-DF3-opt2", "starting_structure": "a measured one from the Crystallography Open Database", "before_relaxation": {"space_group": "I4_1/amd", "origin_choice": 2, "cell": {"a": 6.589, "c": 5.806}, "sites": [["Sc", "4a", 0, 0.75, 0.125], ["P", "4b", 0, 0.25, 0.375], ["O", "16h", 0, 0.07, 0.2067]]}}, "values": {"volume_Å3_per_atom": 10.51, "density_g_per_cm3": 3.68, "formation_energy_eV_per_atom": -3.084, "band_gap_eV": 4.64, "least_direct_gap_eV": 4.89, "magnetic_order": "none"}, "measured": ["Measured at an unlisted temperature: a = 6.589 Å and c = 5.806 Å (Bernhard et al., American Mineralogist 83, 625, 1998; COD 9001949). The relaxed volume is 0.1% larger. In the measured cell, the relaxed fractional coordinates put every atom within 0.01 Å of its measured place."], "notes_on_the_results": {"notes": ["Relaxed ScPO₄: space group I4_1/amd, 12 atoms in the primitive cell, 10.51 Å³ per atom, 3.68 g/cm³", "Neighbours: Sc has 8 O (4 at 2.15 and 4 at 2.26 Å) [distorted ScO₈ triangular dodecahedron]. P has 4 O at 1.55 Å. O has 1 P at 1.55 Å and 2 Sc at 2.15 and 2.26 Å. The shortest Sc–Sc distance is 3.60 Å.", "Formation energy: −3.084 eV per atom, from hcp Sc (space group P6_3/mmc), black P (space group Cmce; measured enthalpies usually start from red P or else from white P, which lies higher) and O₂ molecules.", "Magnetism: no moments survive from a start with parallel spins.", "Band gap (vdW-DF3-opt2): 4.64 eV, indirect, from Γ to a point near k = (0.44, 0.44, 0). The least direct gap is 4.89 eV, at Γ. Here k is in the reciprocal axes of the conventional cell."]}, "run_times": {"this_calculation": ["VASP, vdW-DF3-opt2 single point, 2 runs (12 atoms): 42 s (32 k-points, spin-polarised, light settings) and 79 s (192 k-points) on 16 vCPUs (AMD EPYC).", "The learned potential PET-OMat, finite-difference Hessian to precondition DFT's relaxation (12 atoms): 8 s on 4 vCPUs (AMD EPYC).", "VASP, vdW-DF3-opt2 relaxation (12 atoms, 32 k-points, 3 steps): 67 s on 16 vCPUs (AMD EPYC).", "VASP, vdW-DF3-opt2 single point with band energies (12 atoms, 72 k-points, bands at 108 k-points): 1.8 min on 16 vCPUs (AMD EPYC).", "Together these used 80 vCPU-minutes."]}}